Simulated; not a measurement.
{"material": "amorphous Sn₇₀Si₂₁Ga₉ oxide", "nominal_atomic_percent": {"Ga": 3.05, "O": 66.16, "Si": 7.11, "Sn": 23.69}, "how_its_cells_were_made": "The learned potential PET-MAD-S 1.6 cooled 6 melts of about 100 atoms (starting temperature 3500 to 3900 K) at 77 to 86 K/ps, with its pressure corrected to DFT's, to 45% of their starting temperature, and then to 300 K in a few ps. VASP, in r²SCAN+rVV10 without spin, then relaxed each glass's atoms and volume at 0 K. Springs kept the hot anions from pairing. So fast a quench leaves more disorder than a real glass has, and the composition may really crystallise or unmix.", "cell": "Number 4 of 6. One cell's values scatter about the glass's.", "atoms_in_the_cell": {"Ga": 2, "O": 67, "Si": 8, "Sn": 24}, "structure": {"method": "A learned potential's quench, last relaxed in r²SCAN+rVV10 by our DFT code.", "cubic_cell_side_angstrom": 10.941, "positions_angstrom": {"Ga": [[1.5, 2.03, 3.98], [0.83, 1.38, 10.08]], "O": [[9.21, 1.68, 2.3], [5.02, 6.32, 0.61], [3.34, 8.36, 0.72], [5.85, 3.89, 9.31], [7.92, 10.37, 2.45], [9.02, 6.97, 6.49], [1.35, 2.34, 0.67], [5.86, 1.4, 3.62], [9.93, 6.18, 9.44], [9.88, 2.65, 4.83], [10.02, 1.72, 10.71], [1.97, 2.46, 5.68], [4.1, 8.74, 6.4], [0.49, 0.47, 4.19], [3.1, 10.09, 4.25], [10.18, 0.78, 6.99], [2.86, 0.75, 10.26], [9.78, 9.06, 8.18], [7.63, 10.73, 8.45], [1.46, 2.2, 8.5], [8.35, 4.19, 9.84], [10.04, 4.75, 0.83], [7.29, 4.9, 7.33], [5.41, 1.03, 8.76], [1.16, 8.54, 2.72], [8.73, 5.31, 4.51], [5.18, 9.39, 9.33], [7.6, 8.12, 9.06], [2.53, 4.88, 4.03], [5.69, 6.57, 8.82], [1.8, 7.67, 5.18], [10.04, 9.2, 4.53], [6.12, 6.45, 5.74], [7.34, 7.98, 3.7], [3.28, 0.37, 7.49], [0.62, 10.74, 9.2], [3.52, 3.3, 10.13], [9.53, 7.88, 2.16], [7.19, 2.73, 5.61], [3.33, 5.97, 7.17], [0.57, 3.39, 3.04], [5.62, 0.52, 6.03], [8.92, 9.74, 10.56], [4.35, 0.26, 1.18], [3.88, 3.58, 7.54], [2.9, 1.65, 2.89], [8.11, 0.53, 5.07], [0.43, 8.32, 0.22], [1.29, 9.69, 6.58], [5.58, 9.53, 3.42], [2.5, 8.84, 8.98], [4.14, 6.98, 3.7], [0.79, 7.19, 7.95], [6.55, 8.87, 6.52], [4.5, 3.57, 1.71], [7.23, 1.18, 10.73], [2.97, 6.18, 9.97], [2.67, 6.0, 1.69], [10.44, 10.36, 1.8], [4.74, 4.12, 5.01], [7.65, 2.33, 8.25], [7.99, 6.35, 0.33], [6.43, 5.09, 3.18], [0.78, 5.03, 6.13], [9.71, 3.92, 7.48], [0.04, 6.22, 3.69], [6.48, 8.74, 1.04]], "Si": [[9.1, 5.41, 10.61], [6.63, 1.25, 5.03], [3.45, 6.75, 0.47], [7.3, 3.94, 8.66], [6.98, 1.1, 9.17], [10.79, 8.74, 1.66], [6.92, 9.08, 2.53], [8.52, 9.48, 9.03]], "Sn": [[3.67, 9.87, 10.49], [0.46, 8.73, 9.26], [2.02, 6.76, 3.42], [5.35, 8.1, 4.89], [9.08, 2.29, 6.58], [1.22, 9.54, 4.58], [6.76, 4.65, 5.07], [9.25, 7.32, 4.09], [4.25, 5.05, 8.97], [10.36, 5.78, 7.52], [3.56, 1.97, 8.65], [2.88, 4.31, 5.96], [1.17, 0.59, 7.3], [10.59, 4.45, 4.54], [4.47, 4.92, 3.08], [9.49, 0.12, 3.7], [4.31, 0.22, 3.19], [3.38, 2.21, 0.92], [2.49, 7.83, 7.12], [5.13, 10.19, 7.45], [8.79, 0.39, 0.75], [7.13, 7.07, 7.36], [6.45, 7.32, 10.61], [10.51, 2.96, 1.35]]}}, "density": {"method": "The volume that VASP's r²SCAN+rVV10 gave after the learned potential's quench.", "known_error": "It was 4% from the measured density (root mean square) in 45 oxide glasses and dense films.", "g_per_cm3": 5.43}, "thermal_conductivity": {"method": "Calculated by the harmonic theory of Allen and Feldman, in r²SCAN+rVV10 without spin, by our plane-wave PAW DFT code. That relaxed the cell's atoms again at its volume, to 0.003 eV/Å, and found its force constants by perturbation theory, at 500 eV and Γ. They were interpolated to 4×4×4 wavevectors, with the long-ranged forces of the Born charges. A mode's diffusivity sums its couplings to the others by the heat flux, and we gave that sum's delta function a Gaussian's standard deviation of 1.2 meV, which is four spacings of the lower half of the modes. The modes have Bose–Einstein statistics, and the structure is frozen at every temperature. Anharmonicity, the long free paths of sound waves, any electrons' heat and a film's interfaces are left out.", "known_error": "It usually reads low, and it failed its check on films. For about 55 bulk oxide glasses at room temperature, it gave a median 0.8 of the measured value, and 0.65 to 1.1 for eight in ten. About a quarter of those were measured as diffusivities, which we multiplied by our own heat capacities. For 19 oxide and nitride films the median was 0.8 too, but that range was 0.5 to 1.6, and it predicted the changes between one laboratory's films no better than assuming none. In–Zn and In–Ga–Zn oxides read 0.45 to 0.75, and no oxide of Hf or Zr could be checked. Other temperatures are nearly unchecked, and the cold values can be much lower still, as Si₃N₄'s was at 100 K.", "at_300_k_w_per_m_k": 0.667, "along_x_y_and_z_at_300_k_w_per_m_k": [0.681, 0.68, 0.64], "by_temperature_w_per_m_k": {"100 K": 0.375, "150 K": 0.493, "200 K": 0.573, "250 K": 0.628, "300 K": 0.667, "400 K": 0.716, "500 K": 0.744, "600 K": 0.762}}, "dielectric_response": {"method": "Perturbation theory in r²SCAN+rVV10 by our DFT code, on a shifted 2×2×2 mesh, with the ions' part from the harmonic modes at Γ. One soft mode can dominate that part in a cell.", "known_error": "These weren't themselves checked against measurements. In 356 oxide cells both constants were a median 2% above those of a method in VASP, whose static constant erred by about 25% against measured oxides. That one was 1.6 to 1.8 times too high for five of nine films with much La or Zr, and only 0.4 to 0.6 of the four highest measured constants, those of Nb₂O₅, SrTa₂O₆, LaLuO₃ and a bismuth borate.", "electronic_dielectric_constant": 3.65, "static_dielectric_constant": 12.2, "mean_born_charges_e": {"Ga": 2.85, "O": -1.94, "Si": 3.46, "Sn": 4.02}}, "run_times": ["r²SCAN+rVV10 relaxation, perturbation theory with a field and Allen–Feldman sums in our DFT code (101 atoms): 645 s on 16 vCPUs (AMD EPYC)."]}